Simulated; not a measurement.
{"formula": "AuSb2", "space_group": "Cmcm", "property": "relaxed structure and formation energy", "method": {"name": "r²SCAN+rVV10", "program": "our DFT code"}, "notes": ["A learned potential took the relaxation's first steps, and DFT finished it. No distortion of lower symmetry was looked for, except any that an order of spins or orbitals brings, so the crystal may be unstable against one.", "The values with spin–orbit coupling rest on a further run, with no atom moved. All the others leave it out. In our tests on six compounds, our DFT code and VASP differed by 0.01 eV per atom on average in the coupling's effect on the formation energy.", "The hull is built from a list of measured and predicted phases of these elements, in the same method. Most of those were relaxed by a learned potential and then loosely by DFT, which in a few left the potential's cell as it was.", "In our tests the cohesive energies of 22 transition metals missed by 0.4 eV per atom on average, and a compound carries its elements' errors in proportion.", "The states at the Fermi level are averaged over about 0.1 eV.", "A label such as Sb1 counts that element's sites, in the structure's order.", "The formation energy is relative to fcc Au and rhombohedral Sb."], "structure": {"cell": {"a": 4.106, "b": 12.387, "c": 5.813}, "sites": [["Au", "4c", 0, 0.1686, 0.25], ["Sb", "4c", 0, 0.5219, 0.25], ["Sb", "4c", 0, 0.8189, 0.25]], "relaxed_in": "r²SCAN+rVV10", "before_relaxation": {"source": "a calculated one from the Alexandria database", "space_group": "Cmcm", "cell": {"a": 4.278, "b": 12.77, "c": 5.771}, "sites": [["Au", "4c", 0, 0.1643, 0.25], ["Sb", "4c", 0, 0.5289, 0.25], ["Sb", "4c", 0, 0.8057, 0.25]]}}, "values": {"formation_energy_eV_per_atom": -0.012, "energy_above_hull_meV_per_atom": 42, "cohesive_energy_eV_per_atom": 3.15, "band_gap_eV": 0.0, "states_at_fermi_level_per_eV_per_atom": 0.42, "unenhanced_sommerfeld_coefficient_mJ_per_K2_per_mol_of_atoms": 1.0, "density_g_per_cm3": 9.9, "volume_Å3_per_atom": 24.64, "magnetic_order": "none", "formation_energy_with_spin_orbit_eV_per_atom": -0.026, "band_gap_with_spin_orbit_eV": 0.0, "states_at_fermi_level_with_spin_orbit_per_eV_per_atom": 0.36, "dimensions_of_bonding": 3, "is_polar": false, "nearest_neighbours_Å": {"Au–Sb": 2.74}, "neighbours": {"Au": "6 Sb (2 at 2.74, 2 at 2.77 and 2 at 2.91 Å) [octahedron, angles 84 to 97°]", "Sb1": "2 Au at 2.74 Å and 4 Sb (2 at 2.96 and 2 at 3.25 Å)", "Sb2": "4 Au (2 at 2.77 and 2 at 2.91 Å) and 2 Sb at 3.25 Å"}, "lowest_mixture_of_other_formulas": [{"formula": "Au2Sb3", "space_group": "R-3m", "share_of_atoms": 0.833, "formation_energy_eV_per_atom": -0.008, "structure_is_from": "Alexandria"}, {"formula": "Sb", "share_of_atoms": 0.167}], "energy_above_that_mixture_meV_per_atom": -6}, "measured": ["Measured on AuSb2 (Pa-3): band gap 0 eV (a metal, no gap).", "Measured on AuSb2 (C2): band gap 0 eV (a metal, no gap).", "Measured on AuSb2 (aurostibite, pyrite type, Pa-3): density 9.98 g/cm³ (synthetic material).", "Measured on AuSb2 (pyrite type, Pa-3): density 9.89 g/cm³ (X-ray density).", "Measured on AuSb2 (aurostibite, Pa-3): density 9.91 g/cm³ (calculated from lattice constant, X-ray).", "Measured on AuSb2 (Pa-3): formation enthalpy -16.2 kJ/mol (298 K, solution calorimetry in liquid Sb).", "Measured on AuSb2 (Pa-3): formation enthalpy -19.46 kJ/mol (298 K).", "Measured on AuSb2 (Pa-3): formation enthalpy -19.5 kJ/mol (298 K).", "Measured on Sb2Au (Fm-3m): volume 24.57 Å³/atom (diffraction)."], "notes_on_the_results": {"notes": ["The crystal lies 42 meV per atom above another structure of this formula, a measured one (COD 9016730) in space group Pa-3. That structure has a formation energy of −0.055 eV per atom and 25.2 Å³ per atom, and is listed with 12 atoms in its primitive cell. On its own mesh of k-points, that structure's gap is zero in r²SCAN+rVV10.", "No lower state came from starting with parallel spins."], "on_the_method": {"known_error": "On compounds with a large volume per atom in our tests, it missed measured formation enthalpies by 0.06 eV per atom and volumes by 1.7% on average. Its competing phases and elements may have used any of our builds. Put on one zero, their energies agreed within 0.13 meV per atom in nine of ten, but about one magnetic run in fifty ended in another state."}}, "run_times": {"relaxation_and_ground_state": ["The learned potential PET-MAD, first guess at the structure, which DFT may not use (6 atoms): 14 s on 4 vCPUs (Intel Xeon).", "Our DFT code, r²SCAN+rVV10 single point, 5 runs (6 atoms): from 10 s (216 k-points, light settings) to 23 s (576 k-points) on 4 vCPUs (Intel Xeon), summing to 76 s.", "Our DFT code, r²SCAN+rVV10 relaxation, 2 runs (6 atoms): 20 s (576 k-points, 6 steps) and 21 s (270 k-points, 11 steps) on 16 vCPUs (Intel Xeon).", "Our DFT code, r²SCAN+rVV10 single point with band energies (6 atoms, 320 k-points, bands at 256 k-points): 5 s on 16 vCPUs (AMD EPYC).", "Our DFT code, r²SCAN+rVV10 single point with density of states (6 atoms, 144 k-points, 1,152-point k-mesh for the density of states): 10 s on 16 vCPUs (Intel Xeon).", "Our DFT code, r²SCAN+rVV10+SOC single point with density of states (6 atoms, 144 k-points, 1,152-point k-mesh for the density of states): 25 s on 16 vCPUs (Intel Xeon).", "Together these used 28 vCPU-minutes."]}}